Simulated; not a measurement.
{"formula": "Mn2AgZn9", "space_group": "P4/mmm", "property": "magnetic moments under pressure", "method": {"name": "r²SCAN, from cells of slightly less and more volume with the shape and atoms relaxed, at 0 K", "program": "dft", "known_error": "In our tests of r²SCAN on three strongly magnetic metals, the net moment's fall with pressure was within 12% of the measured one in two of them, but three times too small in YFe₂, and in 29 crystals whose d ln m/d ln V was 1 or more, another meta-GGA found no magnetic order in half, and typically differed by a factor of two in the rest."}, "notes": ["The remaining notes are on the crystal's structure and ground state.", "r²SCAN can give a metal moments that are too large, or that the real one lacks, and can choose the wrong order."], "caution": "The crystal's structure or ground state is in some doubt; see the notes after the results.", "structure": {"cell": {"a": 3.849, "c": 11.517}, "sites": [["Mn", "2g", 0, 0, 0.3388], ["Ag", "1a", 0, 0, 0], ["Zn", "1c", 0.5, 0.5, 0], ["Zn", "2e", 0, 0.5, 0.5], ["Zn", "2h", 0.5, 0.5, 0.3306], ["Zn", "4i", 0, 0.5, 0.1735]], "relaxed_in": "r²SCAN", "starting_structure": "a calculated one from the Alexandria database"}, "values": {"log_moment_slope_with_log_volume": 0.71, "hydrostatic_bulk_modulus_GPa": 95.9}, "ground_state": {"method": "r²SCAN", "program": "dft", "energy_above_hull_meV_per_atom": 15, "magnetic_order": "antiferromagnetic"}, "notes_on_the_results": {"notes": ["With 2% less and more volume (steps of 0.02 in ln V), and the shape and atoms relaxed, in the same magnetic order, the pressure changes by +2.02 and −1.82 GPa, which is a bulk modulus of 95.9 GPa. Each 1% of volume changes a by 0.37% and c by 0.26%.", "The integral of the spin density's size, which is 0.70 μB per atom, changes by −1.44% when squeezed and by +1.41% when stretched, so d ln m/d ln V is 0.71.", "The remaining notes are on the crystal's structure and ground state.", "Against the structure on which the magnetic orders were first compared, the lowest one's relaxation strains the crystal by up to 3.3%."]}, "run_times": {"this_property": ["r²SCAN relaxation in a fixed cell, 5 runs (24 atoms, 294 k-points, spin-polarised): from 24 s (1 step) to 41 s (3 steps) on 16 vCPUs (AMD EPYC), summing to 2.8 min."]}}